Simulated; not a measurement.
{"formula": "NdOCl", "space_group": "P4/nmm", "property": "point defect", "of": {"defect": "Cl on O's site"}, "method": {"name": "HSE06 supercell at one k-point, with the atoms held where r²SCAN left them after a search in PBEsol, and corrected for its size", "program": "VASP 6.6.1, with our DFT code for the band gap and the permittivities, and pydefect 0.10.1 for the correction"}, "notes": ["Charges from +1 to −3 were calculated, in a supercell of 48 atoms whose images lie 10.6 Å apart. There, at one mean-value k-point, away from Γ, VASP relaxed 22 defect structures with PBEsol, and then, with r²SCAN, the best at each charge that the defect held. A relaxation stops, often at its first step in the second functional, once it is predicted to gain under 4 meV more in the first or 8 meV in the second, and that gain is counted. One that runs out of steps may have up to 50 meV left. The size correction (after Kumagai and Oba) uses a static permittivity of 10.1 to 15.4 by axis.", "Only the nearest neighbours are listed, so longer bonds may be left out.", "The remaining notes are on the crystal's structure and ground state.", "Nd is calculated as trivalent, with its 4f electrons held in the core, so their moment and levels are left out. Its PAW file is pslibrary's, regenerated with an added f projector that was set by agreement with VASP.", "The gap in r²SCAN is usually too narrow, but the 4f levels that are left out, above all Pr's and Tb's, can really lie inside a wide gap, and make the real one narrower still."], "caution": "Some of these results are doubtful; see the notes after them.", "values": {"host_band_gap_eV": 6.07, "stable_charges": [1, 0], "further_charges_may_be_stable": true, "transition_levels": [{"charges": "+1/0", "above_valence_band_eV": 5.76, "below_conduction_band_eV": 0.31}]}, "structure": {"origin_choice": 2, "cell": {"a": 4.051, "c": 6.805}, "sites": [["Nd", "2c", 0.25, 0.25, 0.1739], ["O", "2a", 0.75, 0.25, 0], ["Cl", "2c", 0.25, 0.25, 0.6284]], "relaxed_in": "r²SCAN", "starting_structure": "a measured one from the Crystallography Open Database"}, "ground_state": {"method": "r²SCAN", "program": "our DFT code", "energy_above_hull_meV_per_atom": 0, "magnetic_order_without_4f_moments": "none"}, "notes_on_the_results": {"notes": ["VASP then ran HSE06 on three of the defect's structures and on the perfect cell, with the atoms held. Those are the states that were stable in r²SCAN or might become so, and the hybrid hasn't tested any other charge. The valence-band top is the perfect cell's highest level, moved by r²SCAN's step from its k-point to the true top, and the gap of 6.1 eV is HSE06's by our DFT code. The 4f electrons of Nd are held in the core, so any band edge, level or trapping that they would bring is left out.", "As the Fermi level rises through the gap, the defect's charge goes from +1 to 0. (+1/0) lies 5.76 eV above the valence-band top and 0.31 eV below the conduction-band bottom. No negative state was found to be stable in the gap (but no starting structure put a second electron into the first one's distortion).", "Counting from the valence-band top, the study from r²SCAN's energies, in the same gap, has (+1/0) at 5.47 eV. That study's energy at a charge of 0 isn't plain r²SCAN's, whose self-interaction tends to spread a carrier. The trapped electron's energy is taken from its orbital, as calculated in the same structure without that carrier.", "At a charge of +1, it has 4 Nd at 2.65 Å and 4 O at 2.86 Å, where O had 4 Nd at 2.35 Å and 4 O at 2.86 Å. At a charge of 0, with one unpaired electron and 58% of the atoms' spin on one Nd, it has 4 Nd at 2.65 to 2.76 Å, 4 O at 2.83 to 2.92 Å and 2 Cl at 3.23 Å, where O had 4 Nd at 2.35 Å, 4 O at 2.86 Å and 2 Cl at 3.24 Å.", "With self-interaction taken out, the study in r²SCAN traps an electron 0.60 eV from the conduction-band bottom, at a charge of 0. Methods can differ by half an eV or more on such a carrier, even on one structure.", "HSE06 often makes so wide a gap too narrow, by a few tenths of an eV or, in the widest, by over 2 eV, so levels may lie further from one edge or both than is given, and one just inside the true gap may be missed."], "on_the_method": {"known_error": "This sort of defect wasn't checked systematically, but donors' levels deeper than 0.1 eV were 0.3 eV from measured ones on average, and anion vacancies' 0.5 eV."}}, "run_times": {"this_property": ["Our DFT code, r²SCAN single point (6 atoms, 96 k-points): 6 s on 4 vCPUs (AMD EPYC).", "Our DFT code, HSE06 single point with band energies (6 atoms, 75 k-points, bands at 5 k-points): 35 s on 16 vCPUs (AMD EPYC).", "Our DFT code, r²SCAN single point with band energies (6 atoms, 245 k-points, bands at 4 k-points): 8 s on 4 vCPUs (AMD EPYC).", "Our DFT code, r²SCAN DFPT Γ-point phonons, permittivity and Born charges with their ground state (6 atoms, 96 k-points, 384-point k-mesh for the field's response in a reduced basis, 864-point k-mesh for the sum of the electric susceptibility): 1.7 min on 4 vCPUs (Intel Xeon 6975P-C).", "pydefect, finite-size charge corrections, 29 runs: 2 to 3 s each on 4 vCPUs, summing to 63 s.", "Its runs, timed or not, include those on the perfect crystal, and the semilocal search for the defect's structures."]}}